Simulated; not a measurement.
{"reaction": "[Co(H₂O)₆]³⁺ + e⁻ ⇌ [Co(H₂O)₆]²⁺", "what": "Reduction of Co(III) with only water's ligands, at a net charge of +3, to Co(II), with no proton", "about": "An equilibrium in water at 25 °C and infinite dilution, of the sort that decides what wet etches, cleans and polishes dissolve and keep in solution. A complex here has one central atom, and is given in its lowest form found, with whatever number of bound waters that has. Ions and ligands are crossed to fill series, so many of these species would really precipitate, polymerise or react further, or form too slowly to be seen, and none of that is considered.", "series": ["Reduction of M(III) with only water's ligands, at a net charge of +3, to M(II), with no proton", "Reduction of Co(III) with only water's ligands, at a net charge of q, to Co(II), with no proton"], "method": {"solvent": "There are two models of the water, both inside a continuum. The fuller one gives each solute 12 explicit outer waters, beyond any that are bound to its centre. The other has no outer waters. The continuum has no hydrogen bonds, and hydrates small or highly charged ions too weakly, so without outer waters a reaction that neutralises charge is often too favourable by many powers of ten.", "structures": "The learned potential OrbMol-v2, with a cheap continuum and corrections from DFT, searched the number of bound waters, the donors, the protons' places, the shape and the conformation. The lowest forms were then relaxed in B3LYP-D4 by PySCF, in C-PCM water with SMD's radii, with def2-SVP on H to F, def2-TZVP on heavier atoms (less the main groups' f functions), and diffuse functions on N, chalcogens and halogens. They were ranked by their free energy in ωB97M-V, the main method, less 8 kJ/mol for each bound water, which is our estimate of its gain from outer waters. The lowest was given outer waters, as were any close second and any likely form with one or two more bound waters, which may last only among outer ones. The lowest of those was then taken, by that method and the potential's vibrations, or by DFT's own where those were in doubt. It's used in every method. The model with no outer waters uses the form from which that cluster was begun, which needn't be its own lowest. Except under its clusters, a species is described below as it is with no outer waters.", "outer_waters": "The learned potential searched about 250 arrangements of the outer waters on that form, and B3LYP-D4 relaxed the whole of the likeliest cluster in which the solute keeps its protons and ligands. Its vibrations are from one-sided differences of DFT's forces, less the potential's estimate of their anharmonic error. A solute X has the chemical potential of X(H₂O)₁₂, less that of (H₂O)₁₂ at a twelfth of the liquid's concentration. One minimum so stands for the liquid's many arrangements. Bound waters may come off as it relaxes, which leaves more than 12 outer ones, and those further ones are subtracted at water's own chemical potential. The solute's conformation isn't searched again among the waters, so it may keep an inner hydrogen bond that they would really open. A free ligand, or an ion with only water's ligands, usually has the mean of two or three independent searches. Any CCSD(T) value with outer waters is ωB97M-V's, plus what CCSD(T) changes in the reaction without them, in which each proton is for this counted as H₃O⁺ less H₂O. There is none if a species has another form among the waters.", "free_energies": "All methods share the terms for nuclear motion: a rigid rotor with B3LYP-D4's unscaled harmonic vibrations, from differences of its forces, with Grimme's free-rotor entropy for modes under about 100 cm⁻¹. Small imaginary wavenumbers, which waters' nearly free turns often give, count as real. The terms include the spin's multiplicity and the symmetry number, which for a complex and its clusters is that of its donors on the nearest ideal polyhedron, halved if it's chiral and its ligand isn't. A linear complex has the whole molecule's, if that is larger. Other forms, conformers and orbital degeneracy aren't counted. Solutes are at 1 mol/L, and water is the pure liquid.", "energies": "Final energies are single points by PySCF, in the def2-TZVPD basis with density fitting, in SMD's continuum of water at 25 °C, with SMD18's radii for Br and I and at least 2 Å for each metal. Elements past Kr have def2's scalar-relativistic core potentials, and there is no other relativity, no spin–orbit coupling and no counterpoise correction. The second continuum is C-PCM, with 1.2 times the van der Waals radii (1.32 Å for H, and at least 2.4 Å for metals) and no surface tensions. The values in a vacuum are on the same structures. There most ions with two or more negative charges don't bind their last electrons, which only the basis holds in. Open shells are unrestricted. Several fillings of the centre's open shell were tried where its levels lie close. ", "water": "With outer waters, a water molecule's chemical potential is the step from (H₂O)₁₂ to (H₂O)₁₃, by the means of about 16 searches of each. Without them, it's that of one molecule in the continuum, at 55.34 mol/L.", "protons": "With outer waters, the proton's chemical potential is calculated, as the step from (H₂O)₁₂ to H⁺(H₂O)₁₂. Without them it isn't calculated: its hydration free energy is −1112.5 kJ/mol, which Tissandier and colleagues derived from measurements (as given by Kelly, Cramer and Truhlar, J. Phys. Chem. B 111, 408).", "electrons": "The electron is at the standard hydrogen electrode, with H₂ gas at 1 bar calculated in the same method.", "properties": "Charges, spins and Wiberg's bond orders are of ωB97M-V's orbitals in SMD, in intrinsic atomic orbitals that are built on the free atoms' Hartree–Fock orbitals. The frontier levels are that calculation's too, where the lowest empty one is often a diffuse state, and the dipole is about the centre of mass.", "tests": "Of 464 species that were searched again with twice the starts, 13 came out over 14 kJ/mol lower with outer waters, which is 2.5 powers of ten in a constant, and 13 as much higher. The largest fall was 25 kJ/mol. Of 925 searches of outer waters on ions that had several, 1 ended over 25 kJ/mol above their middle one, or the lower of two. Such a stray is left out, but wouldn't be noticed in a complex with a ligand, which nearly always has only one. In 189 reactions with no outer waters, ωB97M-V/def2-QZVPPD was 2.9 kJ/mol from the main method on average (4.2% of their free energies' mean size). In 189 reactions with no outer waters, ωB97M-V by Psi4 was 0.9 kJ/mol from the main method on average (1.3% of their free energies' mean size).", "runs": "The runs below include those on rival forms, whose warnings needn't apply to the forms that are used."}, "results": [{"model": "with 12 outer waters", "equation": "[Co(H₂O)₆]³⁺ + e⁻ ⇌ [Co(H₂O)₆]²⁺", "known_error": "Against 76 potentials that were measured, or follow from measured constants, ωB97M-V's values with 12 outer waters were 0.20 V off on average (34% of their mean size), with a mean error of +0.12. The other methods' average misses were: PBE0-D3(BJ) 0.19, r²SCAN-D4 0.31, CCSD(T) 0.08 (on 12). Between like-charged cases that differ only in the ion or the ligand, the 104 changes were off by 35% of their measured mean size, and 96% of the 83 of 0.2 V or more had the right sign. Within one oxidation state, the 46 changes were off by 14% of their measured mean size, and 100% of the 35 of 0.2 V or more had the right sign. The check of ωB97M-V, whose marks were 0.3 V, 50% and 85%, was passed. For the 11 with this case's charges, the mean error was +0.10, with a standard deviation of 0.11. For the 7 with this ion, the mean error was +0.07, with a standard deviation of 0.13. For the 47 with only water's ligands, the mean error was +0.14, with a standard deviation of 0.27.", "scatter": "Independent searches of one solute's outer waters scatter by about 6 kJ/mol, which here is a standard deviation of about 0.05 in the value.", "standard potential against the hydrogen electrode, in V": {"ωB97M-V": 1.86, "PBE0-D3(BJ)": 2.07, "r²SCAN-D4": 1.13}, "agreement": "The 3 methods agree in sign, and span 0.94, or 51% of ωB97M-V's value. They share the structures and the model of the water, whose errors aren't in that spread."}, {"model": "with no outer waters", "equation": "[Co(H₂O)₆]³⁺ + e⁻ ⇌ [Co(H₂O)₆]²⁺", "known_error": "Against 76 potentials that were measured, or follow from measured constants, ωB97M-V's values with no outer waters were 0.47 V off on average (83% of their mean size), with a mean error of +0.43. The other methods' average misses were: PBE0-D3(BJ) 0.36, r²SCAN-D4 0.27, LC-ωPBE-D3(BJ) 0.44, CCSD(T) 0.29 (on 12). Between like-charged cases that differ only in the ion or the ligand, the 104 changes were off by 29% of their measured mean size, and 99% of the 83 of 0.2 V or more had the right sign. Within one oxidation state, the 46 changes were off by 18% of their measured mean size, and 100% of the 35 of 0.2 V or more had the right sign. The check of ωB97M-V, whose marks were 0.3 V, 50% and 85%, was missed. For the 11 with this case's charges, the mean error was +0.71, with a standard deviation of 0.29. For the 7 with this ion, the mean error was +0.54, with a standard deviation of 0.31. For the 47 with only water's ligands, the mean error was +0.43, with a standard deviation of 0.37.", "standard potential against the hydrogen electrode, in V": {"ωB97M-V": 2.9, "PBE0-D3(BJ)": 2.93, "r²SCAN-D4": 2.07, "LC-ωPBE-D3(BJ)": 2.76}, "agreement": "The 4 methods agree in sign, and span 0.86, or 30% of ωB97M-V's value. They share the structures and the model of the water, whose errors aren't in that spread.", "in_another_continuum": {"ωB97M-V in C-PCM": 3.65}}], "free_energy's_parts_kJ_per_mol, with H₂ as the reductant": {"ωB97M-V energy in a vacuum": -234.6, "ωB97M-V SMD solvation": 1131.5, "the protons' cited hydration": -1112.5, "B3LYP-D4 nuclear motion, with spin and symmetry": -64.7, "total with no outer waters": -280.3, "ωB97M-V change to the model with outer waters": 101.1, "total with 12 outer waters": -179.2}, "species": [{"species": "[Co(H₂O)₆]³⁺", "spin": "singlet", "spins_tried": ["singlet", "quintet"], "coordination_number": 6, "shape": "octahedral", "bonds_to_the_centre": [{"donor": "H₂O", "B3LYP-D4_lengths_Å": [1.91, 1.91, 1.911, 1.911, 1.911, 1.911], "ωB97M-V_bond_orders": [0.37, 0.37, 0.37, 0.37, 0.37, 0.36]}], "ωB97M-V_charges_e": {"Co": 1.54, "H₂O, on average": 0.24}, "most_positive_proton": {"on": "O", "ωB97M-V_charge_e": 0.46, "B3LYP-D4_bond_length_Å": 0.976}, "ωB97M-V_levels_eV": {"highest filled": -13.419, "lowest empty": -1.628}, "ωB97M-V_dipole_D": 0.04, "ωB97M-V_SMD_solvation_energy_kJ_per_mol": -2060.3, "B3LYP-D4_zero_point_energy_kJ_per_mol": 414.8, "B3LYP-D4_symmetric_stretch_of_the_bonds_to_the_centre_cm⁻¹": 479, "symmetry_number": 24, "searched": {"relaxations by the learned potential": 660, "constitutions ranked by DFT": 13, "forms that DFT began to relax": 17}, "other_forms": [{"form": "[Co(H₂O)₆]³⁺", "spin": "quintet", "shape": "octahedral", "donors": {"H₂O": 6}, "free_energy_above_it_with_no_outer_waters_kJ_per_mol": {"ωB97M-V": 48.0, "PBE0-D3(BJ)": 7.3, "r²SCAN-D4": 40.2, "LC-ωPBE-D3(BJ)": 44.9}}], "B3LYP-D4_harmonic_wavenumbers_cm⁻¹": "98 111 124 143 187 194 199 213 223 229 240 252 263 277 311 441 445 479 506 520 530 653 656 668 669 689 699 831 838 874 876 887 919 1584 1585 1588 1589 1597 1598 3674 3674 3676 3677 3679 3690 3747 3747 3748 3748 3749 3750", "B3LYP-D4_atoms_Å": "Co 0.000 0.000 0.000; O -0.201 0.069 1.899; O -0.008 -1.907 0.121; O -1.904 0.054 -0.151; O 0.201 -0.069 -1.899; O 0.007 1.906 -0.121; O 1.905 -0.054 0.151; H -2.302 -0.719 -0.597; H -1.051 0.464 2.173; H -0.498 -0.574 -2.358; H 0.374 2.362 0.660; H 2.224 -0.838 0.637; H -0.498 -2.236 0.898; H 1.052 -0.462 -2.171; H 0.500 0.571 2.358; H -2.223 0.844 -0.628; H 0.505 2.237 -0.894; H -0.385 -2.360 -0.657; H 2.303 0.724 0.587", "its_clusters_with_outer_waters": [{"hydrogen_bonds_given_to_the_outer_waters": 12, "hydrogen_bonds_taken_from_them": 1, "ωB97M-V_charge_on_them_e": 1.0, "B3LYP-D4_bonds_to_the_centre_Å": {"H₂O": [1.903, 1.908, 1.917, 1.922, 1.932, 1.935]}, "ωB97M-V_chemical_potential_less_that_with_no_outer_waters_kJ_per_mol": -106.9}, {"hydrogen_bonds_given_to_the_outer_waters": 12, "hydrogen_bonds_taken_from_them": 2, "ωB97M-V_charge_on_them_e": 1.0, "B3LYP-D4_bonds_to_the_centre_Å": {"H₂O": [1.906, 1.911, 1.916, 1.928, 1.935, 1.939]}, "ωB97M-V_chemical_potential_less_that_with_no_outer_waters_kJ_per_mol": -105.2}, {"hydrogen_bonds_given_to_the_outer_waters": 12, "hydrogen_bonds_taken_from_them": 0, "ωB97M-V_charge_on_them_e": 1.06, "B3LYP-D4_bonds_to_the_centre_Å": {"H₂O": [1.906, 1.91, 1.916, 1.918, 1.925, 1.927]}, "ωB97M-V_chemical_potential_less_that_with_no_outer_waters_kJ_per_mol": -120.7}], "the_first_cluster's_B3LYP-D4_atoms_Å": "Co 0.000 0.000 0.000; O -0.139 0.438 1.876; O -0.005 -1.888 0.332; O -1.898 0.114 -0.161; O 0.168 -0.341 -1.864; O 0.037 1.890 -0.348; O 1.926 -0.070 0.165; H -2.430 -0.668 0.191; H -1.011 0.906 2.076; H -0.477 -0.967 -2.293; H 0.916 2.291 -0.119; H 2.243 -0.620 0.935; H -0.057 -2.119 1.293; H 1.089 -0.577 -2.157; H -0.098 -0.375 2.451; H -2.228 0.336 -1.078; H -0.144 2.111 -1.312; H -0.693 -2.430 -0.157; H 2.314 0.839 0.292; O 0.272 -1.931 2.983; H 1.256 -1.937 2.979; H -0.032 -2.401 3.774; O -2.662 0.798 -2.621; H -1.952 1.452 -2.840; H -3.508 1.254 -2.742; O -1.813 -3.325 -0.958; H -1.614 -4.257 -1.131; H -1.870 -2.873 -1.835; O -0.489 2.453 -2.881; H 0.305 2.145 -3.397; H -0.597 3.394 -3.087; O 1.651 2.335 3.068; H 1.048 1.629 2.753; H 2.221 1.906 3.724; O 2.710 -0.586 -2.587; H 3.029 -0.511 -1.670; H 3.108 -1.395 -2.946; O -3.299 -1.881 0.799; H -4.246 -1.803 0.606; H -2.965 -2.591 0.205; O -1.753 -1.707 -3.123; H -1.598 -1.954 -4.047; H -2.272 -0.868 -3.135; O 2.861 -1.522 2.236; H 3.466 -1.005 2.794; H 3.380 -2.289 1.944; O 2.491 2.498 0.525; H 3.209 3.081 0.237; H 2.374 2.605 1.504; O -2.393 1.732 2.219; H -2.775 1.429 1.376; H -2.989 1.391 2.905; O 1.756 1.609 -4.139; H 1.624 1.282 -5.042; H 2.149 0.855 -3.651"}, {"species": "[Co(H₂O)₆]²⁺", "spin": "quartet", "spins_tried": ["quartet"], "ωB97M-V_⟨S²⟩": 3.754, "coordination_number": 6, "shape": "octahedral", "bonds_to_the_centre": [{"donor": "H₂O", "B3LYP-D4_lengths_Å": [2.112, 2.113, 2.113, 2.126, 2.126, 2.126], "ωB97M-V_bond_orders": [0.16, 0.16, 0.16, 0.16, 0.16, 0.16]}], "ωB97M-V_charges_e": {"Co": 1.44, "H₂O, on average": 0.09}, "ωB97M-V_spin_on_the_centre": 2.8, "most_positive_proton": {"on": "O", "ωB97M-V_charge_e": 0.436, "B3LYP-D4_bond_length_Å": 0.971}, "ωB97M-V_levels_eV": {"highest filled": -10.672, "lowest empty": 0.311}, "ωB97M-V_dipole_D": 8.37, "ωB97M-V_SMD_solvation_energy_kJ_per_mol": -928.8, "B3LYP-D4_zero_point_energy_kJ_per_mol": 384.8, "B3LYP-D4_symmetric_stretch_of_the_bonds_to_the_centre_cm⁻¹": 346, "symmetry_number": 24, "searched": {"relaxations by the learned potential": 396, "constitutions ranked by DFT": 13, "forms that DFT began to relax": 12}, "other_forms": [{"form": "[Co(H₂O)₅]²⁺", "spin": "quartet", "shape": "trigonal bipyramidal", "donors": {"H₂O": 5}, "free_energy_above_it_with_no_outer_waters_kJ_per_mol": {"ωB97M-V": 27.5, "PBE0-D3(BJ)": 23.6, "r²SCAN-D4": 29.8, "LC-ωPBE-D3(BJ)": 21.7}}], "B3LYP-D4_harmonic_wavenumbers_cm⁻¹": "61i 61 74 86 91 112 128 131 135 137 139 142 151 154 159 248 249 320 332 333 346 374 386 398 404 410 412 533 560 570 575 583 587 1582 1583 1584 1584 1586 1590 3749 3749 3749 3750 3750 3752 3824 3824 3825 3825 3825 3825", "B3LYP-D4_atoms_Å": "Co 0.000 0.000 0.000; O -1.408 1.014 -1.207; O 0.372 -1.289 -1.650; O 1.371 -1.025 1.261; O -0.431 1.270 1.631; O -1.487 -1.363 0.628; O 1.449 1.421 -0.633; H 1.686 -1.883 0.934; H 0.896 -0.914 -2.377; H -0.122 2.187 1.547; H -1.756 -2.023 -0.032; H -1.139 1.896 -1.513; H 1.750 1.345 -1.553; H -1.288 -1.867 1.434; H 0.792 -2.139 -1.438; H 2.170 -0.532 1.507; H -1.691 0.538 -2.005; H -0.113 0.966 2.497; H 2.257 1.475 -0.098", "its_clusters_with_outer_waters": [{"hydrogen_bonds_given_to_the_outer_waters": 12, "hydrogen_bonds_taken_from_them": 6, "ωB97M-V_charge_on_them_e": 0.52, "B3LYP-D4_bonds_to_the_centre_Å": {"H₂O": [2.138, 2.142, 2.143, 2.153, 2.156, 2.156]}, "ωB97M-V_chemical_potential_less_that_with_no_outer_waters_kJ_per_mol": -12.3}, {"hydrogen_bonds_given_to_the_outer_waters": 12, "hydrogen_bonds_taken_from_them": 3, "ωB97M-V_charge_on_them_e": 0.63, "B3LYP-D4_bonds_to_the_centre_Å": {"H₂O": [2.072, 2.134, 2.137, 2.148, 2.15, 2.172]}, "ωB97M-V_chemical_potential_less_that_with_no_outer_waters_kJ_per_mol": -23.4}, {"hydrogen_bonds_given_to_the_outer_waters": 12, "hydrogen_bonds_taken_from_them": 4, "ωB97M-V_charge_on_them_e": 0.59, "B3LYP-D4_bonds_to_the_centre_Å": {"H₂O": [2.073, 2.13, 2.151, 2.156, 2.162, 2.167]}, "ωB97M-V_chemical_potential_less_that_with_no_outer_waters_kJ_per_mol": -14.9}], "the_first_cluster's_B3LYP-D4_atoms_Å": "Co 0.000 0.000 0.000; O -0.692 1.657 -1.170; O 0.175 -1.227 -1.764; O 0.687 -1.641 1.194; O -0.234 1.152 1.804; O -2.068 -0.550 0.266; O 2.023 0.636 -0.274; H 1.101 -2.309 0.602; H 0.461 -0.751 -2.586; H -1.033 1.710 1.687; H -2.422 -0.985 -0.545; H -1.360 2.135 -0.635; H 2.147 1.153 -1.101; H -2.154 -1.203 0.998; H 0.845 -1.932 -1.601; H 1.419 -1.347 1.809; H -1.175 1.373 -1.999; H -0.403 0.629 2.630; H 2.730 -0.053 -0.225; O -2.492 -1.604 -2.211; H -2.885 -2.447 -2.482; H -1.518 -1.745 -2.165; O -1.660 -2.229 2.405; H -0.753 -2.254 2.012; H -1.919 -3.148 2.570; O 1.597 -1.211 5.209; H 0.708 -0.924 4.890; H 1.480 -2.131 5.491; O -1.875 0.847 -3.443; H -2.258 -0.009 -3.157; H -1.023 0.601 -3.863; O -2.602 2.174 0.791; H -2.827 1.230 0.660; H -3.427 2.632 1.015; O 2.718 -0.814 2.741; H 2.436 -1.023 3.665; H 2.678 0.169 2.667; O 3.856 -1.331 0.260; H 4.813 -1.214 0.156; H 3.674 -1.285 1.225; O 1.998 -3.014 -0.794; H 2.835 -2.569 -0.525; H 2.204 -3.951 -0.930; O -0.750 -0.292 4.070; H -1.401 0.130 4.650; H -1.218 -1.048 3.638; O 1.685 2.266 -2.438; H 2.051 3.148 -2.599; H 0.811 2.394 -2.008; O 2.451 1.914 2.179; H 1.479 1.903 2.290; H 2.524 1.639 1.240; O 0.792 0.208 -3.985; H 1.339 -0.125 -4.712; H 1.257 0.996 -3.616"}], "run_times": ["a search by a learned potential (OrbMol-v2, with a cheap continuum), with single points by B3LYP-D4 in C-PCM water in PySCF, 6 runs (3 to 22 atoms): 18 to 286 s each on 8 vCPUs (AMD EPYC, Intel Xeon).", "relaxation of the likeliest forms by B3LYP-D4 in C-PCM water, in PySCF, 5 runs (19 to 22 atoms): 275 to 1,758 s each on 8 vCPUs (AMD EPYC, Intel Xeon).", "a search by a learned potential (OrbMol-v2, with a cheap continuum), with single points and forces by B3LYP-D4 in C-PCM water in PySCF, 3 runs (19 to 22 atoms): 164 to 264 s each on 8 vCPUs (AMD EPYC, Intel Xeon).", "relaxation of the likeliest forms by B3LYP-D4 in C-PCM water, in PySCF (3 atoms): 17 s on 4 vCPUs (AMD EPYC).", "vibrations by B3LYP-D4 in C-PCM water, in PySCF, 2 runs (2 to 3 atoms): 5 to 7 s each on 4 vCPUs (AMD EPYC).", "def2-TZVPD single points in PySCF, in four functionals in SMD water, and in ωB97M-V also in C-PCM and a vacuum, 15 runs (2 to 22 atoms): 5 to 911 s each on 4 vCPUs (AMD EPYC, Intel Xeon).", "vibrations by B3LYP-D4 in C-PCM water, in PySCF, 4 runs (16 to 19 atoms): 251 to 388 s each on 16 vCPUs (AMD EPYC, Intel Xeon).", "a search of outer waters by a learned potential (OrbMol-v2, with a cheap continuum), 6 runs (55 atoms): 938 to 1,279 s each on 32 vCPUs (AMD EPYC).", "relaxation with outer waters by B3LYP-D4 in C-PCM water, in PySCF, 6 runs (55 atoms): 982 to 1,806 s each on 16 vCPUs (AMD EPYC, Intel Xeon).", "vibrations with outer waters by B3LYP-D4 in C-PCM water, in PySCF, 15 runs (55 atoms): 1,474 to 2,564 s each on 32 vCPUs (AMD EPYC, Intel Xeon).", "def2-TZVPD single points in PySCF, in three functionals in SMD water, 6 runs (55 atoms): 1,227 to 1,709 s each on 16 vCPUs (AMD EPYC).", "relaxation by B3LYP-D4 in C-PCM water, in PySCF (2 atoms): 17 s on 4 vCPUs (AMD EPYC)."]}